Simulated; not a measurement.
{"formula": "BaAl2Ge2", "space_group": "Pnma", "property": "surface energy and work function", "of": {"face": "(1 0 0)", "termination": "half a plane of Ba, with Ge at 1.04 Å beneath it as cut"}, "method": {"name": "r²SCAN on a slab", "program": "dft", "known_error": "In our r²SCAN tests, work functions were 0.2 eV too low on average and up to 0.7 (37 faces of 16 crystals), and five elements' mean surface energies within 21% of measurement; compounds' are untested."}, "notes": ["The surface stress is rough: in our test on one face of a metal, it went from 0.8 to 1.9 N/m with the mesh and the thickness.", "The cut leaves half of one plane on each side, and a face that ends in a whole plane can have very different values.", "The cut breaks 21.3 Ba–Al (3.60 to 3.88 Å), 12.8 Ba–Ge (3.30 to 3.54 Å) and 4.3 Al–Ge (2.59 Å) bonds per nm², for the two new faces together.", "The slab is bare and stoichiometric. A learned potential (PET-OMat) chose its cut and starting positions, from which r²SCAN relaxed it. A reconstruction may have been missed, and no other thickness was tried."], "caution": "The crystal's structure or ground state is in some doubt; see the notes after the results.", "values": {"surface_energy_J_per_m2": 0.83, "work_function_eV": 2.49, "tensile_surface_stress_averaged_over_directions_N_per_m": 0.3, "outer_atoms_move_out_from_slab_middle_A": {"Ba": -0.31}}, "structure": {"cell": {"a": 10.271, "b": 4.272, "c": 10.99}, "sites": [["Ba", "4c", 0.2484, 0.25, 0.1752], ["Al", "4c", 0.0411, 0.25, 0.8833], ["Al", "4c", 0.1003, 0.25, 0.4528], ["Ge", "4c", 0.3527, 0.25, 0.4594], ["Ge", "4c", 0.4769, 0.25, 0.843]], "relaxed_in": "r²SCAN", "starting_structure": "a measured one from the Crystallography Open Database", "slab": {"atoms": 40, "thickness_A": 20.5, "surface_cell": {"a": 4.27, "b": 10.99, "gamma": 90.0}}}, "ground_state": {"method": "r²SCAN", "program": "dft", "energy_above_hull_meV_per_atom": 0, "magnetic_order": "none"}, "notes_on_the_results": {"notes": ["The remaining notes are on the crystal's structure and ground state.", "The ground state's bands, in r²SCAN, touch or overlap only slightly, and that functional can close a real gap."]}, "run_times": {"this_property": ["The learned potential PET-OMat, first guess at the structure, which DFT may not use (20 atoms): 7 s on 4 vCPUs (Intel Xeon).", "The learned potential PET-OMat, screening and relaxations of candidate slabs, 3 runs (at most 112 atoms): from 81 s (1 face) to 5.0 min (12 faces) on 16 vCPUs (AMD EPYC), summing to 9.4 min.", "r²SCAN relaxation in a fixed cell, 4 runs (cell with vacuum): from 31 s (20 atoms, 36 k-points, 4 steps) to 73 s (40 atoms, 36 k-points, 5 steps) on 16 vCPUs (AMD EPYC), summing to 4.1 min.", "r²SCAN single point, 7 runs: from 24 s (20 atoms, 455 k-points) to 91 s (40 atoms, 52 k-points, cell with vacuum) on 16 vCPUs (AMD EPYC), summing to 6.6 min.", "Together these used 5.4 vCPU-hours.", "These runs were for 4 cuts of its faces together."]}}